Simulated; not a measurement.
{"material": "amorphous SiO₂/largely crystalline HfO₂ with an oxide layer of 75% Ge and 25% Ba", "family": "dipole layers between amorphous silica and largely crystalline hafnia", "design": {"dopant": "Ba", "codopant": "Ge", "share": 75}, "added_cations_1e14_per_cm2": {"Ba": 1.81, "Ge": 5.44}, "method": "Learned potentials made this structure. NEP89 quenched the two films, and PET-MAD relaxed them, and then, with every mass set to 25 u, melted the middle of the stack at 5000 K, held it at 3200 K for 4.5 ps, cooled it to 1400 K in 9 ps and then to 100 K, and relaxed it. r²SCAN at 500 eV (PAW, Γ point, dipole correction) then relaxed it for up to 12 steps, towards 0.12 eV/Å. Atoms tagged 0 stayed where the potentials put them, and those tagged 2 moved as one body. The undoped stacks' and crystalline oxides' values were calculated beforehand in the DFT code, with the same PAW files. A threshold shift is the vacuum step of a blank, which is the same stack with a layer of HfO₂, less this stack's.", "check_against_measurements": "This method missed its check: for six elements, differences between mean shifts were 0.32 V off, where 0.25 was allowed and predicting no change gives 0.44. That supports a large change's direction, and not its size. The other quantities are unchecked. No measured shift was compared for Ba. No measured shift was compared for Ge.", "limits": "There is no silicon channel, gate metal or fixed charge, and the layer was put at the interface by hand. The potentials have no explicit long-range electrostatics. PET-MAD's energies favour large dipoles more than r²SCAN's do, so it probably exaggerates differences between layers. The slab's free faces can set its gap. The melt's height is fixed by an assumed volume for each oxide, which the added thickness mostly repeats.", "note": "This is one small glass. Its step scatters from glass to glass by 0.6 to 1.2 V, depending on the layer, so only the mean of many is a prediction. A state's shares are as the DFT code divides it among the atoms, and another division would give other shares.", "zero_of_the_shifts": "The blank only adds HfO₂ to HfO₂, which should shift nothing, yet its vacuum step lies 0.26 ± 0.05 V from that of the stack with no layer, for an unknown cause. So the zero of these shifts is unsure by about that much, and those from the blank were mostly more negative than the measured ones.", "threshold_shift_of_all_cells_V": {"mean": -0.513, "standard_error": 0.077, "cells": 126, "mean_from_the_stack_with_no_layer": -0.243}, "r2SCAN": {"vacuum_step_hafnia_less_silica_eV": -0.506, "slab_gap_eV": 3.935, "highest_filled_state_shares": {"O": 0.94, "Si": 0.0, "Hf": 0.06, "Ge": 0.0, "Ba": 0.0}, "lowest_empty_state_shares": {"O": 0.61, "Si": 0.01, "Hf": 0.1, "Ge": 0.26, "Ba": 0.02}, "threshold_shift_V": -1.078, "largest_force_left_eV_per_angstrom": 0.116, "dopants": {"Ba": {"effective_coordination_number": 6.26, "oxygen_bond_angstrom": 2.719, "share_of_its_oxygens_on_Si": 0.33, "share_of_its_oxygens_on_Hf": 0.53}, "Ge": {"effective_coordination_number": 4.21, "oxygen_bond_angstrom": 1.78, "share_of_its_oxygens_on_Si": 0.1, "share_of_its_oxygens_on_Hf": 0.71}}, "Si_O_Si_bridges": 45, "oxygens_on_one_Si": 6, "O_O_bonds": 0}, "structure_from_the_learned_potentials": {"cell_angstrom": [10.5, 10.5, 29.0], "elements": "O O Si O O O O Si O O O Si O O O Si O Si Si O O O O O O O Si O Si Si O O O Si O O Si O Si O Si O O O O Si O O Si O Si O O O O Si O O Si O O Si Si O O Si Si O Si Si O O O Hf O Hf O Hf Hf Hf Hf Hf O O O O O Hf O O O O O O O Hf O Hf O Hf O Hf O O Hf O Hf O Hf O O O Hf O O O O Hf O O O O O Hf O Hf Hf O O O Hf O Hf O O O O Hf O Hf O O O O Ge O O O Ba Ge O O Ge Ba O Ge O O O O O Ge Ge O O O", "tags": "0111011001111001111101001101100101010000011001100000110001111011000011011112221212222212111212112221222111221211112221221212112112111111222221211111111111111111111111", "positions_angstrom": [[8.967, 6.445, 8.087], [10.125, 0.179, 12.802], [2.344, 2.912, 11.376], [5.21, 6.649, 9.672], [9.405, 0.626, 7.973], [6.27, 6.572, 15.693], [9.431, 5.015, 10.254], [9.169, 3.607, 6.218], [5.308, 5.463, 5.26], [8.377, 6.687, 17.811], [8.938, 0.035, 15.01], [6.47, 6.477, 10.687], [5.952, 6.952, 12.141], [7.286, 8.563, 7.851], [1.901, 3.538, 7.5], [0.808, 0.352, 11.728], [8.277, 0.197, 10.367], [2.021, 4.366, 8.859], [9.531, 10.398, 9.392], [2.794, 9.432, 9.559], [4.008, 9.13, 7.34], [3.585, 4.775, 9.083], [6.119, 5.39, 7.692], [0.86, 5.498, 8.76], [4.274, 10.414, 11.384], [7.765, 1.11, 12.866], [3.455, 10.267, 8.335], [8.514, 2.758, 10.996], [3.13, 9.288, 11.13], [6.698, 5.622, 6.14], [3.082, 10.198, 5.178], [0.336, 0.4, 10.193], [2.336, 0.606, 7.512], [9.13, 1.077, 13.761], [7.866, 4.524, 5.793], [0.608, 7.36, 16.622], [9.377, 0.523, 6.346], [7.292, 7.122, 5.784], [1.704, 3.716, 5.898], [3.676, 7.601, 5.044], [1.979, 0.696, 5.917], [1.749, 9.55, 11.964], [3.792, 5.812, 13.308], [3.804, 6.419, 7.224], [4.608, 0.813, 8.858], [2.514, 4.9, 13.802], [6.192, 1.635, 10.809], [8.884, 2.026, 5.894], [8.414, 7.812, 8.762], [9.402, 3.874, 7.803], [4.685, 5.792, 8.415], [0.396, 0.261, 5.769], [2.238, 4.054, 12.471], [1.634, 1.657, 12.072], [2.661, 4.949, 5.335], [9.754, 5.168, 8.708], [0.123, 4.007, 5.536], [6.942, 4.933, 10.874], [7.693, 1.405, 11.272], [3.545, 7.827, 11.621], [7.676, 7.415, 10.161], [7.172, 8.71, 6.217], [8.418, 4.352, 11.305], [3.821, 2.468, 10.912], [8.358, 9.813, 5.848], [4.127, 9.036, 5.723], [3.829, 6.07, 5.641], [2.122, 2.226, 5.341], [4.482, 7.16, 12.756], [4.712, 1.202, 10.469], [5.762, 9.239, 5.551], [9.632, 8.804, 9.116], [8.859, 1.271, 17.725], [9.59, 4.485, 14.64], [0.174, 4.264, 16.46], [3.866, 9.437, 22.421], [0.365, 5.556, 23.901], [2.114, 1.601, 23.524], [3.903, 8.454, 18.813], [7.362, 4.193, 22.431], [5.614, 5.836, 19.852], [2.115, 6.853, 23.529], [9.105, 5.604, 21.949], [7.367, 8.001, 23.956], [9.102, 0.353, 21.938], [0.364, 7.999, 23.952], [3.74, 9.738, 20.337], [0.364, 4.19, 22.426], [9.041, 6.492, 15.004], [3.942, 1.002, 16.405], [7.552, 1.834, 20.068], [5.617, 8.323, 22.14], [3.688, 1.773, 19.945], [2.113, 5.602, 21.946], [6.489, 1.11, 15.908], [0.549, 8.348, 18.358], [7.362, 2.748, 23.953], [7.364, 9.439, 22.421], [9.111, 3.077, 22.137], [9.029, 5.678, 19.8], [9.114, 8.323, 22.137], [0.363, 9.438, 22.422], [7.359, 0.306, 23.895], [0.418, 4.46, 20.186], [7.378, 8.387, 18.685], [0.453, 9.722, 20.227], [9.11, 1.602, 23.523], [5.613, 3.076, 22.14], [2.041, 0.703, 19.844], [5.616, 5.605, 21.947], [8.902, 3.936, 18.584], [3.926, 7.039, 20.251], [1.73, 5.672, 16.461], [7.398, 9.731, 20.22], [3.866, 0.303, 23.894], [2.116, 3.074, 22.134], [0.365, 2.746, 23.946], [9.133, 0.458, 19.743], [5.612, 0.354, 21.936], [3.865, 7.998, 23.951], [7.265, 4.433, 20.401], [2.115, 8.324, 22.137], [6.245, 4.753, 18.24], [5.616, 6.852, 23.534], [5.602, 7.42, 18.414], [0.384, 3.302, 18.329], [5.612, 1.599, 23.524], [7.46, 6.958, 20.158], [3.921, 4.562, 20.276], [0.356, 0.306, 23.894], [5.493, 1.01, 19.92], [5.384, 10.122, 18.463], [2.295, 5.706, 19.876], [7.113, 9.396, 16.784], [2.015, 4.571, 18.174], [0.226, 1.776, 19.806], [7.361, 5.556, 23.911], [9.113, 6.854, 23.533], [3.861, 2.746, 23.953], [3.864, 4.19, 22.428], [2.111, 0.351, 21.941], [4.406, 8.924, 16.54], [3.864, 5.556, 23.903], [2.346, 7.19, 18.407], [5.378, 10.449, 16.698], [9.24, 9.294, 18.369], [5.913, 2.26, 18.336], [7.895, 4.351, 15.8], [5.151, 3.619, 16.175], [2.267, 0.497, 16.696], [8.854, 4.72, 12.785], [1.658, 1.76, 17.768], [7.87, 6.072, 16.23], [0.22, 8.361, 14.285], [2.804, 4.111, 15.162], [7.22, 3.305, 18.945], [2.229, 9.817, 18.182], [0.101, 6.924, 19.635], [1.139, 5.709, 14.263], [1.57, 3.386, 10.058], [4.608, 8.156, 14.026], [8.055, 0.398, 16.47], [4.795, 7.471, 15.629], [3.587, 6.38, 16.135], [1.361, 10.234, 15.522], [9.66, 2.483, 14.253]]}, "structure_after_r2SCAN": {"cell_angstrom": [10.5, 10.5, 29.0], "elements": "O O Si O O O O Si O O O Si O O O Si O Si Si O O O O O O O Si O Si Si O O O Si O O Si O Si O Si O O O O Si O O Si O Si O O O O Si O O Si O O Si Si O O Si Si O Si Si O O O Hf O Hf O Hf Hf Hf Hf Hf O O O O O Hf O O O O O O O Hf O Hf O Hf O Hf O O Hf O Hf O Hf O O O Hf O O O O Hf O O O O O Hf O Hf Hf O O O Hf O Hf O O O O Hf O Hf O O O O Ge O O O Ba Ge O O Ge Ba O Ge O O O O O Ge Ge O O O", "tags": "0111011001111001111101001101100101010000011001100000110001111011000011011112221212222212111212112221222111221211112221221212112112111111222221211111111111111111111111", "positions_angstrom": [[8.967, 6.445, 8.087], [10.116, 0.23, 12.851], [2.342, 2.951, 11.399], [5.206, 6.637, 9.685], [9.405, 0.626, 7.973], [6.361, 6.691, 15.777], [9.424, 5.016, 10.252], [9.169, 3.607, 6.218], [5.308, 5.463, 5.26], [8.497, 6.775, 17.9], [8.927, 0.084, 15.069], [6.464, 6.5, 10.715], [5.952, 7.026, 12.151], [7.286, 8.563, 7.851], [1.901, 3.538, 7.5], [0.786, 0.406, 11.766], [8.254, 0.251, 10.361], [2.019, 4.367, 8.862], [9.518, 10.422, 9.41], [2.804, 9.44, 9.574], [4.008, 9.13, 7.34], [3.585, 4.771, 9.069], [6.119, 5.39, 7.692], [0.86, 5.498, 8.76], [4.278, 10.444, 11.39], [7.727, 1.086, 12.885], [3.455, 10.267, 8.335], [8.504, 2.795, 11.089], [3.123, 9.329, 11.157], [6.698, 5.622, 6.14], [3.082, 10.198, 5.178], [0.314, 0.425, 10.226], [2.336, 0.606, 7.512], [9.084, 1.101, 13.8], [7.866, 4.524, 5.793], [0.713, 7.42, 16.727], [9.377, 0.523, 6.346], [7.292, 7.122, 5.784], [1.704, 3.716, 5.898], [3.676, 7.601, 5.044], [1.979, 0.696, 5.917], [1.747, 9.616, 11.985], [3.814, 5.886, 13.368], [3.804, 6.419, 7.224], [4.608, 0.813, 8.858], [2.551, 4.946, 13.833], [6.18, 1.68, 10.818], [8.884, 2.026, 5.894], [8.414, 7.812, 8.762], [9.402, 3.874, 7.803], [4.685, 5.792, 8.415], [0.396, 0.261, 5.769], [2.31, 4.106, 12.485], [1.596, 1.723, 12.104], [2.661, 4.949, 5.335], [9.754, 5.168, 8.708], [0.123, 4.007, 5.536], [6.957, 4.973, 10.953], [7.674, 1.438, 11.301], [3.548, 7.89, 11.696], [7.67, 7.424, 10.159], [7.172, 8.71, 6.217], [8.442, 4.397, 11.363], [3.797, 2.471, 10.904], [8.358, 9.813, 5.848], [4.127, 9.036, 5.723], [3.829, 6.07, 5.641], [2.122, 2.226, 5.341], [4.506, 7.232, 12.824], [4.709, 1.223, 10.465], [5.762, 9.239, 5.551], [9.611, 8.824, 9.137], [8.955, 1.377, 17.805], [9.609, 4.526, 14.719], [0.249, 4.296, 16.5], [3.974, 9.572, 22.54], [0.473, 5.691, 24.02], [2.221, 1.735, 23.644], [4.015, 8.591, 18.937], [7.47, 4.328, 22.55], [5.718, 5.968, 19.968], [2.223, 6.988, 23.648], [9.212, 5.738, 22.069], [7.474, 8.136, 24.075], [9.21, 0.487, 22.057], [0.472, 8.133, 24.071], [3.842, 9.865, 20.464], [0.472, 4.325, 22.546], [9.099, 6.524, 15.117], [3.996, 1.075, 16.414], [7.679, 1.96, 20.163], [5.725, 8.457, 22.26], [3.792, 1.901, 20.096], [2.221, 5.737, 22.065], [6.558, 1.227, 16.016], [0.664, 8.461, 18.457], [7.47, 2.883, 24.073], [7.472, 9.574, 22.541], [9.219, 3.211, 22.257], [9.155, 5.776, 19.927], [9.221, 8.458, 22.257], [0.471, 9.573, 22.542], [7.467, 0.441, 24.015], [0.526, 4.583, 20.311], [7.53, 8.469, 18.811], [0.572, 9.84, 20.342], [9.218, 1.737, 23.643], [5.72, 3.211, 22.259], [2.158, 0.826, 19.972], [5.724, 5.74, 22.067], [9.014, 4.048, 18.688], [4.047, 7.169, 20.373], [1.783, 5.724, 16.498], [7.477, 9.861, 20.307], [3.974, 0.438, 24.014], [2.224, 3.208, 22.254], [0.472, 2.881, 24.066], [9.236, 0.584, 19.849], [5.719, 0.488, 22.055], [3.973, 8.132, 24.071], [7.363, 4.548, 20.514], [2.222, 8.458, 22.256], [6.367, 4.904, 18.336], [5.724, 6.987, 23.653], [5.73, 7.576, 18.56], [0.484, 3.411, 18.424], [5.72, 1.734, 23.644], [7.598, 7.067, 20.28], [4.017, 4.695, 20.372], [0.464, 0.44, 24.013], [5.595, 1.131, 20.034], [5.358, 10.317, 18.537], [2.398, 5.846, 19.991], [7.179, 9.526, 16.945], [2.059, 4.742, 18.257], [0.33, 1.889, 19.889], [7.469, 5.691, 24.031], [9.221, 6.988, 23.653], [3.969, 2.88, 24.073], [3.972, 4.324, 22.548], [2.219, 0.485, 22.061], [4.498, 8.995, 16.631], [3.972, 5.69, 24.022], [2.44, 7.368, 18.579], [5.433, 10.547, 16.774], [9.357, 9.413, 18.475], [5.998, 2.406, 18.473], [7.931, 4.407, 15.892], [5.203, 3.681, 16.301], [2.324, 0.612, 16.792], [8.923, 4.799, 12.821], [1.784, 1.922, 17.844], [7.924, 6.124, 16.36], [0.214, 8.442, 14.415], [2.87, 4.171, 15.192], [7.322, 3.439, 19.054], [2.332, 9.962, 18.286], [0.187, 7.05, 19.74], [1.17, 5.746, 14.297], [1.564, 3.416, 10.078], [4.668, 8.203, 14.105], [8.12, 0.507, 16.571], [4.859, 7.54, 15.723], [3.654, 6.443, 16.245], [1.352, 10.334, 15.673], [9.57, 2.531, 14.273]]}, "run_times": ["melt and quench of 2 cells with the learned potential PET-MAD, 64 runs (166 atoms): 2,185 to 6,612 s each on 4 vCPUs (AMD EPYC, Intel Xeon).", "r²SCAN relaxation, 128 runs (166 atoms): 106 to 1,053 s each on 16 vCPUs (AMD EPYC, Intel Xeon).", "HSE06 single point, 4 runs (166 atoms): 388 to 528 s each on 16 vCPUs (AMD EPYC)."]}